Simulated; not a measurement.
{"formula": "Cs4AgAuI2", "space_group": "P2/m", "property": "relaxed structure and formation energy", "method": {"name": "r²SCAN+rVV10", "program": "our DFT code"}, "notes": ["A learned potential took the relaxation's first steps, and DFT finished it. No distortion of lower symmetry was looked for, except any that an order of spins or orbitals brings, so the crystal may be unstable against one.", "The values with spin–orbit coupling rest on a further run, with no atom moved. All the others leave it out. In our tests on six compounds, our DFT code and VASP differed by 0.01 eV per atom on average in the coupling's effect on the formation energy.", "The hull is built from a list of measured and predicted phases of these elements, in the same method. Most of those were relaxed by a learned potential and then loosely by DFT, which in a few left the potential's cell as it was.", "In our tests the cohesive energies of 22 transition metals missed by 0.4 eV per atom on average, and a compound carries its elements' errors in proportion.", "A label such as Cs1 counts that element's sites, in the structure's order.", "The formation energy is relative to bcc Cs, fcc Ag, fcc Au and solid I₂.", "Our list of phases has no other structure of this formula, so none was compared.", "r²SCAN+rVV10 puts Cu's and Ag's filled d levels too high, so such a compound's gap is typically 0.6 to 1.1 eV too narrow, and can close."], "values": {"formation_energy_eV_per_atom": -0.867, "energy_above_hull_meV_per_atom": 119, "cohesive_energy_eV_per_atom": 2.49, "band_gap_eV": 2.0, "gap_is_direct": false, "least_direct_gap_eV": 2.08, "density_g_per_cm3": 4.3, "volume_Å3_per_atom": 52.6, "magnetic_order": "none", "formation_energy_with_spin_orbit_eV_per_atom": -0.843, "band_gap_with_spin_orbit_eV": 1.95, "least_direct_gap_with_spin_orbit_eV": 2.0, "dimensions_of_bonding": 3, "is_polar": false, "nearest_neighbours_Å": {"Cs–Au": 3.66, "Cs–Ag": 3.71, "Cs–I": 3.79}, "neighbours": {"Cs1": "2 Au at 3.66 Å, 1 Ag at 3.71 Å and 3 I (1 at 3.79 and 2 at 3.84 Å)", "Cs2": "1 Au at 3.66 Å, 2 Ag at 3.71 Å and 3 I (2 at 3.79 and 1 at 3.84 Å)", "Ag": "6 Cs at 3.71 Å [octahedron]", "Au": "6 Cs at 3.66 Å [octahedron]", "I1": "6 Cs at 3.84 Å [ICs₆ octahedron, angles 87 to 93°]", "I2": "6 Cs at 3.79 Å [ICs₆ octahedron, angles 87 to 93°]"}, "lowest_mixture_of_other_formulas": [{"formula": "CsI", "space_group": "Pm-3m", "share_of_atoms": 0.5, "formation_energy_eV_per_atom": -1.802, "structure_is_from": "the Materials Project"}, {"formula": "Cs5Au3", "space_group": "P4/ncc", "share_of_atoms": 0.333, "formation_energy_eV_per_atom": -0.253, "structure_is_from": "Alexandria"}, {"formula": "Ag", "share_of_atoms": 0.125}, {"formula": "Cs", "share_of_atoms": 0.042}], "energy_above_that_mixture_meV_per_atom": 119}, "structure": {"cell": {"a": 9.143, "b": 5.281, "c": 9.232, "beta": 109.27}, "sites": [["Cs", "2m", 0.2593, 0, 0.7644], ["Cs", "2n", 0.2512, 0.5, 0.2391], ["Ag", "1a", 0, 0, 0], ["Au", "1e", 0.5, 0.5, 0], ["I", "1f", 0, 0.5, 0.5], ["I", "1g", 0.5, 0, 0.5]], "relaxed_in": "r²SCAN+rVV10", "before_relaxation": {"source": "a calculated one from the Alexandria database", "space_group": "P2/m", "cell": {"a": 9.446, "b": 5.438, "c": 9.477, "beta": 109.34}, "sites": [["Cs", "2m", 0.2574, 0, 0.7592], ["Cs", "2n", 0.2522, 0.5, 0.2439], ["Ag", "1a", 0, 0, 0], ["Au", "1e", 0.5, 0.5, 0], ["I", "1f", 0, 0.5, 0.5], ["I", "1g", 0.5, 0, 0.5]]}}, "notes_on_the_results": {"notes": ["No moments survive from a start with parallel spins.", "The band gap is indirect, from the zone-boundary point k = (0.5, 0.5, 0) to the zone-boundary point k = (0, 0, 0.5). The least direct gap lies at the zone-boundary point k = (0.5, 0.5, 0). Here k is in the reciprocal axes of the conventional cell."], "on_the_method": {"known_error": "On compounds with a large volume per atom in our tests, it missed measured formation enthalpies by 0.06 eV per atom and volumes by 1.7% on average. Its competing phases and elements may have used any of our builds. Put on one zero, their energies agreed within 0.13 meV per atom in nine of ten, but about one magnetic run in fifty ended in another state."}}, "run_times": {"relaxation_and_ground_state": ["The learned potential PET-MAD, first guess at the structure, which DFT may not use (8 atoms): 13 s on 4 vCPUs (Intel Xeon).", "Our DFT code, r²SCAN+rVV10 single point, 2 runs (8 atoms): 11 s (18 k-points) and 15 s (24 k-points, spin-polarised) on 4 vCPUs (Intel Xeon).", "Our DFT code, r²SCAN+rVV10 relaxation, 2 runs (8 atoms): 7 s (24 k-points, 5 steps) and 7 s (96 k-points, 2 steps) on 16 vCPUs (Intel Xeon).", "Our DFT code, r²SCAN+rVV10 single point with band energies (8 atoms, 32 k-points, bands at 78 k-points): 10 s on 16 vCPUs (Intel Xeon).", "Our DFT code, r²SCAN+rVV10 single point with band energies (8 atoms, 32 k-points, bands at 33 k-points): 27 s on 4 vCPUs (Intel Xeon).", "Our DFT code, r²SCAN+rVV10+SOC single point with band energies (8 atoms, 18 k-points, bands at 11 k-points): 14 s on 16 vCPUs (Intel Xeon).", "Together these used 15 vCPU-minutes."]}}